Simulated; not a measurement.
{"formula": "Ag2HgGeTeS3", "space_group": "Cm", "property": "surface energy and band edges", "of": {"face": "(0 1 0)", "termination": "S, with Ag at 0.20 Å beneath it as cut"}, "method": {"name": "r²SCAN+rVV10 on a slab", "program": "dft"}, "notes": ["The cut breaks 4.1 Ag–S (2.50 Å), 4.1 Ag–Te (2.85 Å) and 4.1 Hg–S (2.63 Å) bonds per nm², for the two new faces together.", "The slab is bare and stoichiometric. A learned potential (PET-OMat) chose its cut and starting positions, from which r²SCAN+rVV10 relaxed it, with its middle held.", "The values leave out spin–orbit coupling.", "The remaining notes are on the crystal's structure and ground state.", "r²SCAN+rVV10 puts Cu's and Ag's filled d levels too high, so such a compound's gap is typically 0.6 to 1.1 eV too narrow, and can close."], "caution": "Some of these results are doubtful; see the notes after them.", "structure": {"cell": {"a": 8.299, "b": 7.956, "c": 7.139, "beta": 124.1}, "sites": [["Ag", "4b", 0, 0.1998, 0], ["Hg", "2a", 0.4423, 0, 0.477], ["Ge", "2a", 0.9406, 0, 0.4612], ["Te", "2a", 0.3139, 0, 0.7557], ["S", "2a", 0.8216, 0, 0.6726], ["S", "4b", 0.3535, 0.2756, 0.2332]], "relaxed_in": "r²SCAN+rVV10", "starting_structure": "a calculated one from the Open Quantum Materials Database", "slab": {"atoms": 40, "thickness_A": 19.9, "surface_cell": {"a": 7.14, "b": 7.31, "gamma": 109.9}}}, "values": {"surface_energy_J_per_m2": null, "ionisation_energy_eV": null, "electron_affinity_eV": null}, "ground_state": {"method": "r²SCAN+rVV10", "program": "dft", "energy_above_hull_meV_per_atom": 41, "magnetic_order": "none"}, "notes_on_the_results": {"notes": ["More than 3.5 Å below the face, neighbouring atoms move 0.7 Å against each other as the slab relaxes, so it may no longer be a piece of this crystal. So its figures are unreliable, and none is given as a value."], "on_the_method": {"known_error": "None applies, since it gives no value."}}, "run_times": {"this_property": ["The learned potential PET-OMat, first guess at the structure, which DFT may not use (8 atoms): 7 s on 4 vCPUs (AMD EPYC).", "The learned potential PET-OMat, screening and relaxations of candidate slabs, 4 runs (at most 128 atoms): from 34 s (1 face) to 3.5 min (13 faces) on 16 vCPUs, summing to 6.8 min.", "r²SCAN+rVV10 single point, 4 runs: from 19 s (8 atoms, 150 k-points) to 5.8 min (32 atoms, 25 k-points, cell with vacuum) on 4 vCPUs, summing to 8.0 min.", "r²SCAN+rVV10 single point, 6 runs: from 42 s (8 atoms, 1,100 k-points) to 3.8 min (64 atoms, 40 k-points, cell with vacuum) on 16 vCPUs (AMD EPYC), summing to 12 min.", "r²SCAN+rVV10 single point (48 atoms, 12 k-points, cell with vacuum): 4 s on one H100 GPU.", "r²SCAN+rVV10 relaxation in a fixed cell, 2 runs (12 k-points, cell with vacuum, 9 steps): 8 s (48 atoms) and 10 s (64 atoms) on one H100 GPU.", "r²SCAN+rVV10 single point with band energies (64 atoms, 12 k-points, bands at 17 k-points, cell with vacuum): 3.3 min on 16 vCPUs (AMD EPYC).", "r²SCAN+rVV10 single point with band energies (8 atoms, 100 k-points, bands at 1 k-point): 16 s on 4 vCPUs (Intel Xeon).", "HSE06 single point with band energies, 2 runs (8 atoms, 75 k-points): 25 s (bands at 4 k-points) and 28 s (bands at 5 k-points) on 16 vCPUs (AMD EPYC).", "HSE06 single point (8 atoms, 75 k-points): 41 s on 16 vCPUs (AMD EPYC).", "r²SCAN+rVV10 single point with band energies (8 atoms, 75 k-points, bands at 1 k-point): 11 s on 4 vCPUs (AMD EPYC).", "r²SCAN+rVV10 single point with band energies (40 atoms, 16 k-points, bands at 20 k-points, cell with vacuum): 60 s on 16 vCPUs (AMD EPYC).", "r²SCAN+rVV10 single point, 8 runs: from 17 s (24 atoms, 16 k-points, cell with vacuum) to 4.1 min (64 atoms, 40 k-points, cell with vacuum) on 16 vCPUs (AMD EPYC), summing to 9.6 min.", "HSE06 single point (48 atoms, 6 k-points, cell with vacuum): 3.9 min on 16 vCPUs (AMD EPYC).", "r²SCAN+rVV10 relaxation in a fixed cell, 3 runs (cell with vacuum): from 53 s (24 atoms, 16 k-points, 8 steps) to 96 s (48 atoms, 8 k-points, 9 steps) on 16 vCPUs (AMD EPYC), summing to 3.8 min.", "Together these used 12 vCPU-hours and 22 s of an H100.", "These runs were for 4 cuts of its faces together."]}}